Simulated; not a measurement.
{"formula": "NaAg2BiI6", "space_group": "R3", "property": "Bader charges", "method": {"name": "r²SCAN+rVV10, with Bader's analysis of the density", "program": "our DFT code", "known_error": "In our tests on over 100 crystals, our DFT code's and VASP's mean charges of an element differed by 0.01 e in the median, and by about 0.3 e at most, in perchlorates, where our DFT code's match a calculation with all the electrons."}, "notes": ["A Bader charge is not an oxidation state: in a salt it's usually smaller, and in an alloy it also counts how the atoms share the space.", "Our own script averages the atoms' charges, and gives any maximum of the density on a bond between two like atoms of a non-metal or metalloid to those atoms.", "The values leave out spin–orbit coupling.", "The remaining notes are on the crystal's structure and ground state.", "r²SCAN+rVV10 puts Cu's and Ag's filled d levels too high, so such a compound's gap is typically 1 to 2 eV too narrow, and can close.", "With spin–orbit coupling a gap in r²SCAN+rVV10 is usually too narrow, so it needn't be nearer the real one than the gap without."], "structure": {"cell": {"a": 7.636, "c": 21.131}, "sites": [["Na", "3a", 0, 0, 0], ["Ag", "3a", 0, 0, 0.1806], ["Ag", "3a", 0, 0, 0.6872], ["Bi", "3a", 0, 0, 0.5069], ["I", "9b", 0.0121, 0.3369, 0.7629], ["I", "9b", 0.027, 0.6907, 0.263]], "relaxed_in": "r²SCAN+rVV10", "starting_structure": "a calculated one from the Alexandria database"}, "values": {"mean_charges_e": {"Na": 0.86, "Ag": 0.4, "Bi": 1.21, "I": -0.48}, "mean_basin_volumes_Å3": {"Na": 10.1, "Ag": 21.0, "Bi": 24.5, "I": 46.2}}, "ground_state": {"method": "r²SCAN+rVV10", "program": "our DFT code", "energy_above_hull_meV_per_atom": 34, "magnetic_order": "none"}, "run_times": {"this_property": ["Our DFT code, r²SCAN+rVV10 single point with Bader charges (10 atoms, 5×5×5 k-mesh): 70 s on 4 vCPUs (Intel Xeon)."]}}